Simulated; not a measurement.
{"formula": "Li3LuS3", "space_group": "R-3", "property": "refractive index and optical absorption", "method": {"name": "r²SCAN by independent particles, moved to HSE06's gap, without excitons, local fields, phonons or spin–orbit coupling", "program": "dft", "known_error": "In our tests on 54 crystals with direct gaps over 1.2 eV, it missed the refractive index measured below the gap by 3% on average, while Abbe numbers were about a quarter too high, and absorption near the edge was often only half the measured."}, "notes": ["Coordinates of k are in the reciprocal axes of the conventional cell.", "The remaining notes are on the crystal's structure and ground state.", "The gap in r²SCAN is typically 20 to 30% too narrow, by our tests."], "structure": {"cell": {"a": 6.893, "c": 19.003}, "sites": [["Li", "18f", 0.0103, 0.3025, 0.1206], ["Lu", "6c", 0, 0, 0.3337], ["S", "18f", 0.0045, 0.3679, 0.9178]], "relaxed_in": "r²SCAN", "starting_structure": "a guess, made by putting other elements into a known structure and scaling its cell"}, "values": {"refractive_index_at_long_wavelengths": 2.13, "electronic_permittivity": 4.54, "refractive_index_at_589_nm": 2.21, "refractive_index_at_589_nm_by_polarisation": {"across c": 2.2, "along c": 2.22}, "birefringence_at_long_wavelengths": 0.012, "birefringence_at_589_nm": 0.015, "abbe_number": 20, "onset_of_direct_absorption_at_1_per_μm_eV": 4.54, "onset_above_band_gap_eV": 0.4, "onset_of_direct_absorption_at_10_per_μm_eV": 4.83, "direct_absorption_at_589_nm_per_μm": 0, "efficiency_of_an_ideal_solar_cell_0.5_μm_thick_by_direct_absorption_percent": 0.0}, "ground_state": {"method": "r²SCAN", "program": "dft", "energy_above_hull_meV_per_atom": 29, "magnetic_order": "none"}, "notes_on_the_results": {"notes": ["Every transition is moved up by 0.63 eV, which makes the least direct gap 4.54 eV, as in HSE06. The band gap in HSE06 is 4.13 eV, and without phonons nothing is absorbed between the two.", "The transition across r²SCAN's least direct gap, at a point near k = (0.06, 0.44, 0.11), is weak: its Kane energy 2|p|²/m is 0.08 eV, as a mean over polarisations (0.05 across c and 0.14 along c). The first transition at that point whose mean Kane energy is 1 eV or more lies 0.50 eV higher.", "Some polarisation reaches 1 per μm at 4.54 eV, and at 4.66 eV all of them do, a spread of 0.12 eV. By axis, it is first reached at 4.66 eV across c and 4.54 eV along c.", "Up to 12 eV, the mean ε₂, smoothed by 0.1 eV, has peaks of 7.8 at 5.3 eV and 8.2 at 7.9 eV.", "The onsets share the error of HSE06's gap. In our tests on crystals other than halides to which it gave 4 to 6 eV, HSE06 missed 14 measured band gaps by 0.4 eV on average, nearly always too narrow, and 28 edges of absorption by as much, either way."]}, "run_times": {"this_property": ["HSE06 single point with band energies (14 atoms, 25 k-points, bands at 4 k-points): 26 s on 16 vCPUs (Intel Xeon).", "r²SCAN single point with independent-particle optics (14 atoms, 4×4×4 k-mesh, 114 bands, k·p interpolation between the k-points): 51 s on 4 vCPUs (Intel Xeon).", "r²SCAN single point with independent-particle optics (14 atoms, 4×4×4 k-mesh, 1 k-point for the optics, 38 empty bands): 23 s on 4 vCPUs (Intel Xeon).", "Together these used 12 vCPU-minutes."]}}